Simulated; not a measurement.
{"material": "GaN with Mg on 8.33% of the cation sites and Si on 8.33% of the cation sites, stress-free", "series": ["Wurtzites with 4 Mg on cation sites and 4 Si on cation sites, in a cell of 48 formula units, stress-free: the host changes", "GaN with 4 Mg on cation sites and 4 X on cation sites, in a cell of 48 formula units, stress-free: the element X changes", "GaN with n Mg on cation sites and n Si on cation sites, in a cell of 48 formula units, stress-free: the number n changes", "GaN with 4 X on cation sites and 4 Si on cation sites, in a cell of 48 formula units, stress-free: the element X changes"], "method": "Plane-wave PAW DFT in our DFT code, with static nuclei, in a neutral periodic cell of 48 formula units, Ga40Mg4Si4N48. Structures were searched with the learned potential PET-MAD, which also proposed the steps, and relaxed on r²SCAN+rVV10's forces at the k-point (¼, ¼, ¼). Values in r²SCAN, PBEsol and LDA are each relaxed again in that functional, on its own lattice, and HSE06's are single points on the r²SCAN+rVV10 structures. Energies, gaps and charges are taken on four k-points that include Γ, after a search for lower electronic states, which also tries spin in the main method, and in the others if the gap is narrow. A gap is between the last filled and the first empty level there, a defect's included. The smooth cutoff is centred at 570 eV, or 510 eV in HSE06. The cell's size and c/a are free, and it keeps its hexagonal shape. The cations are in one fixed quasi-random arrangement. Coordinations are Hoppe's effective ones, with their weighted bond lengths. The dopants' and vacancies' sites aren't searched again in the reversed state, so it can differ in energy. Uniform reversal is a climbing elastic band on which the columns of atoms along c are held in step. The atoms are otherwise free. A barrier is its top over the starting state. That top wasn't tested for a second unstable direction, so a lower way may lie beside it. The polarisation is half the charge that a reversal moves along c, by Berry phases. Those phases, and the images' and the reversed state's energies, are at (¼, ¼, ¼). The steepest slope is the field along c at which the band's own path would run downhill throughout. Nothing is relaxed in a field, so it only estimates the intrinsic coercive field. Real films switch by nuclei and moving walls, at lower fields. The free path holds no atoms, and its barrier depends on the cell's size. It was searched with PET-MAD, on which its way between the saddles rests. The other methods have only the saddle that is highest in the main one.", "known_errors": ["The checks against measurements give mean differences, for r²SCAN+rVV10 unless another method is named. Our marks were set beforehand. A value's is in brackets, and changes between compositions or stresses have to be within 50% of their size, with 80% going the right way.", "The polarisation, against the remanent one of AlScN, AlBN, AlYN, AlGdN, GaScN and ZnMgO films: 7% off on 15 values (mark 10%); the changes are 37% off; 6 of 6 go the right way. This met our marks.", "The steepest slope of a uniform reversal's energy against its polarisation, in stress-free cells, against alloy films' coercive fields: 4.0 times as large on 9 values (mark 50%). This missed our marks. In clamped AlScN it's 6 times. Films switch by nuclei and moving walls.", "That slope's relative changes, against those of coercive fields: the changes are 39% off; 12 of 14 go the right way. This met our marks.", "Barriers have no measured values. Other dopants weren't checked, nor the effects of vacancies.", "VASP's r²SCAN+rVV10 differs by 1% on 6 barriers (of 228 meV per formula unit on average).", "In undoped crystals, on 24 barriers (of 409 meV per formula unit on average), the differences from the RPA are 3% for r²SCAN+rVV10, 4% for r²SCAN, 8% for PBEsol, 4% for LDA and 2% for HSE06.", "The free path is searched twice, the second time harder, and the lower sound one is kept. ", "Our DFT code warns that the Berry phases' mesh is coarse, but 2×2×4 k-points changed 7 polarisations by 0.2% at most.", "Another quasi-random arrangement of the dopants changed 12 uniform barriers by 4% on average, and 19 meV per formula unit at most."], "starting_state": {"r²SCAN+rVV10": {"a_A": 3.17, "c_A": 5.159, "c_over_a": 1.628, "mean_u": 0.3772, "least_and_most_buckling_of_a_column_A": [0.56, 0.73], "volume_per_cation_site_A3": 22.44, "by_element": {"Ga": {"coordination": 3.9, "bond_A": 1.94, "bader_charge_e": 1.67}, "Mg": {"coordination": 4.0, "bond_A": 2.028, "bader_charge_e": 1.7}, "Si": {"coordination": 3.9, "bond_A": 1.784, "bader_charge_e": 3.13}, "N": {"coordination": 3.8, "bond_A": 1.924, "bader_charge_e": -1.79}}}, "gap_eV": {"r²SCAN+rVV10": 2.25, "HSE06": 3.15}}, "uniform_reversal": {"by the layered hexagonal structure": {"motion": "Each buckled layer flattens, and buckles the other way.", "barrier_meV_per_formula_unit": {"r²SCAN+rVV10": 440.6, "r²SCAN": 448.3, "PBEsol": 414.3, "LDA": 428.2, "HSE06": 443.5}, "polarisation_uC_per_cm2": {"r²SCAN+rVV10": 134.9, "r²SCAN": 134.3, "PBEsol": 134.5, "LDA": 137.2}, "steepest_slope_as_a_field_there_and_back_MV_per_cm": {"r²SCAN+rVV10": [42.1, 43.0], "r²SCAN": [41.7, 43.1], "PBEsol": [40.4, 41.1], "LDA": [41.9, 42.5]}, "reversed_state's_energy_meV_per_formula_unit": {"r²SCAN+rVV10": 2.2, "r²SCAN": 2.2, "PBEsol": 2.1, "LDA": 2.1}, "r²SCAN+rVV10": {"anions'_mean_travel_against_the_cations_A": 1.268, "effective_charge_of_an_anion_over_that_travel_e": -2.98, "images": {"charge_switched_uC_per_cm2": [0.0, 6.6, 17.2, 34.7, 61.0, 95.1, 134.1, 175.2, 210.6, 236.5, 253.0, 263.3, 269.8], "energy_meV_per_formula_unit": [0.0, 23.6, 86.3, 181.9, 297.9, 400.2, 441.3, 397.4, 292.6, 179.4, 88.0, 25.9, 2.2], "largest_force_left_eV_per_A": 0.07}}, "top": {"r²SCAN+rVV10": {"a_A": 3.307, "c_A": 4.598, "c_over_a": 1.39, "mean_u": 0.4998, "least_and_most_buckling_of_a_column_A": [-0.01, 0.01], "volume_per_cation_site_A3": 21.78, "by_element": {"Ga": {"coordination": 3.7, "bond_A": 1.952, "bader_charge_e": 1.7}, "Mg": {"coordination": 4.1, "bond_A": 2.055, "bader_charge_e": 1.71}, "Si": {"coordination": 4.0, "bond_A": 1.818, "bader_charge_e": 3.12}, "N": {"coordination": 3.7, "bond_A": 1.938, "bader_charge_e": -1.82}}}, "gap_eV": {"r²SCAN+rVV10": 1.98, "HSE06": 2.8}}}}, "lowest_free_path_found": {"search": "PET-MAD relaxed 10 paths, towards 1 reversed state. The one that was kept, by its r²SCAN+rVV10 top, began as the route by the layered hexagonal structure, taken by single columns. It has 19 high summits in PET-MAD, of which r²SCAN+rVV10 refined 1.", "barrier_meV_per_formula_unit": {"r²SCAN+rVV10": 106.5, "r²SCAN": 101.0, "PBEsol": 100.1, "LDA": 106.7, "HSE06": 97.7}, "r²SCAN+rVV10": {"barrier_eV_per_cell": 5.11, "barrier_over_the_lowest_uniform_one": 0.24, "columns_at_the_top": {"under a fifth of the way": 13, "on their way": 1, "over four fifths of the way": 10}}, "top": {"r²SCAN+rVV10": {"a_A": 3.183, "c_A": 5.235, "c_over_a": 1.645, "mean_u": 0.4831, "least_and_most_buckling_of_a_column_A": [-0.73, 0.75], "volume_per_cation_site_A3": 22.96, "by_element": {"Ga": {"coordination": 3.9, "bond_A": 1.936, "bader_charge_e": 1.67}, "Mg": {"coordination": 3.9, "bond_A": 2.026, "bader_charge_e": 1.7}, "Si": {"coordination": 4.0, "bond_A": 1.779, "bader_charge_e": 3.14}, "N": {"coordination": 3.8, "bond_A": 1.921, "bader_charge_e": -1.79}}}, "gap_eV": {"r²SCAN+rVV10": 2.21, "HSE06": 3.08}}}, "changes": {"from": "GaN, stress-free", "the barrier to uniform reversal by the layered hexagonal structure, in meV per formula unit": {"r²SCAN+rVV10": -49.6, "r²SCAN": -47.1, "PBEsol": -53.8, "LDA": -58.8, "HSE06": -46.2, "methods_agree_on_the_sign": "yes"}, "the barrier on the lowest free path found, in meV per formula unit": {"r²SCAN+rVV10": -19.7, "r²SCAN": -19.0, "PBEsol": -18.4, "LDA": -19.9, "HSE06": -18.7, "methods_agree_on_the_sign": "yes"}, "the polarisation that reverses by the layered hexagonal structure, in μC/cm²": {"r²SCAN+rVV10": 0.7, "r²SCAN": 0.8, "PBEsol": 0.8, "LDA": 0.6, "methods_agree_on_the_sign": "yes"}}, "r²SCAN+rVV10_structure_at_the_top_by_the_layered_hexagonal_structure": {"cell_A": [[9.922, 0.0, 0.0], [0.0, 11.457, 0.0], [0.0, 0.0, 9.196]], "fractional_positions": {"Ga": "0.0031 0.9988 0.9753; 0.1689 0.2470 0.9724; 0.9997 0.1697 0.2203; 0.1713 0.4196 0.2155; 0.9979 0.9986 0.4638; 0.1685 0.2542 0.4656; 0.9985 0.1672 0.7181; 0.1615 0.4120 0.7216; 0.0010 0.4998 0.9734; 0.1673 0.7518 0.9608; 0.0030 0.6641 0.2212; 0.1706 0.9134 0.2300; 0.0016 0.4999 0.4645; 0.1680 0.7454 0.4793; 0.9980 0.6670 0.7183; 0.1641 0.9194 0.7095; 0.3328 0.9979 0.9749; 0.4968 0.2523 0.9598; 0.3362 0.1673 0.2303; 0.4965 0.4222 0.2160; 0.4989 0.2552 0.4786; 0.3332 0.1616 0.7085; 0.3323 0.5001 0.9374; 0.4997 0.7478 0.9613; 0.5000 0.9128 0.2201; 0.5010 0.7448 0.4778; 0.5030 0.9181 0.7192; 0.8331 0.2533 0.9723; 0.6624 0.1714 0.2108; 0.6664 0.9994 0.4646; 0.8303 0.2489 0.4654; 0.6662 0.1646 0.7275; 0.8354 0.4174 0.7172; 0.6663 0.5007 0.9615; 0.8354 0.7487 0.9778; 0.8299 0.9181 0.2104; 0.6635 0.5009 0.4756; 0.8331 0.7527 0.4613; 0.6743 0.6703 0.7188; 0.8338 0.9184 0.7292", "Mg": "0.3356 0.9977 0.4647; 0.5024 0.4155 0.7221; 0.3327 0.6715 0.7277; 0.6645 0.0005 0.9744", "Si": "0.3363 0.6601 0.2140; 0.3324 0.5024 0.4973; 0.8318 0.4188 0.2217; 0.6647 0.6612 0.2204", "N": "0.9998 0.9995 0.2207; 0.1683 0.2537 0.2207; 0.9996 0.1694 0.4620; 0.1784 0.4265 0.4657; 0.9989 0.0032 0.7182; 0.1644 0.2480 0.7172; 0.9987 0.1678 0.9762; 0.1678 0.4168 0.9688; 0.9913 0.4920 0.2226; 0.1847 0.7393 0.2215; 0.9987 0.6655 0.4561; 0.1597 0.9093 0.4632; 0.9981 0.5000 0.7156; 0.1575 0.7534 0.7194; 0.0026 0.6648 0.9831; 0.1663 0.9151 0.9764; 0.3341 0.0008 0.2180; 0.4983 0.2576 0.2223; 0.3330 0.1739 0.4700; 0.4872 0.4287 0.4681; 0.3336 0.9952 0.7220; 0.5000 0.2433 0.7164; 0.3337 0.1659 0.9688; 0.4977 0.4215 0.9689; 0.3324 0.5103 0.2299; 0.4973 0.7275 0.2207; 0.3344 0.6540 0.4623; 0.5073 0.9064 0.4572; 0.3232 0.4978 0.7044; 0.5119 0.7502 0.7199; 0.3324 0.6628 0.9791; 0.4934 0.9086 0.9817; 0.6662 0.0034 0.2219; 0.8315 0.2642 0.2189; 0.6648 0.1689 0.4654; 0.8310 0.4177 0.4428; 0.6683 0.0000 0.7161; 0.8332 0.2543 0.7190; 0.6662 0.1768 0.9720; 0.8331 0.4210 0.9958; 0.6761 0.5028 0.2210; 0.8209 0.7437 0.2190; 0.6680 0.6643 0.4384; 0.8329 0.9163 0.4675; 0.6774 0.5065 0.7174; 0.8355 0.7504 0.7199; 0.6663 0.6650 0.0005; 0.8406 0.9121 0.9714"}}, "run_times": ["one route's r²SCAN+rVV10 relaxations and elastic bands in our DFT code, with starts and steps from PET-MAD (96 atoms): 1,063 s on 8 vCPUs (AMD EPYC).", "a search for paths with PET-MAD, and its r²SCAN+rVV10 saddles in our DFT code, 2 runs (96 atoms): 2,131 to 4,893 s each on 16 vCPUs (AMD EPYC).", "r²SCAN+rVV10 single points in our DFT code, with a search for lower electronic states and Bader charges (96 atoms): 237 s on 16 vCPUs (AMD EPYC).", "the phases, bands and saddle relaxed again in r²SCAN, in our DFT code, with steps from PET-MAD (96 atoms): 542 s on 8 vCPUs (AMD EPYC).", "r²SCAN single points in our DFT code, with a search for lower electronic states (96 atoms): 62 s on 16 vCPUs (AMD EPYC).", "the phases, bands and saddle relaxed again in PBEsol, in our DFT code, with steps from PET-MAD (96 atoms): 1,130 s on 8 vCPUs (AMD EPYC).", "PBEsol single points in our DFT code, with a search for lower electronic states (96 atoms): 65 s on 16 vCPUs (AMD EPYC).", "the phases, bands and saddle relaxed again in LDA, in our DFT code, with steps from PET-MAD (96 atoms): 408 s on 8 vCPUs (AMD EPYC).", "LDA single points in our DFT code, with a search for lower electronic states (96 atoms): 44 s on 16 vCPUs (AMD EPYC).", "HSE06 single points in our DFT code, with a search for lower electronic states (96 atoms): 38 s on one H200.", "r²SCAN+rVV10 single points in our DFT code, with a search for lower electronic states and Berry phases (96 atoms): 86 s on 16 vCPUs (AMD EPYC).", "r²SCAN single points in our DFT code, with a search for lower electronic states and Berry phases (96 atoms): 93 s on 16 vCPUs (AMD EPYC).", "PBEsol single points in our DFT code, with a search for lower electronic states and Berry phases (96 atoms): 88 s on 16 vCPUs (AMD EPYC).", "LDA single points in our DFT code, with a search for lower electronic states and Berry phases (96 atoms): 67 s on 16 vCPUs (AMD EPYC)."]}